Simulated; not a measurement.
{"property": "core-level binding energies and their shifts (XPS)", "surface": "Si(100)-(2×1), with one NH₂ and one H on each dimer, and every NH₂ on the same side of the row", "species": "AlMe3 (trimethylaluminium), adsorbed whole. Its Al is bonded to 1 N of the surface.", "structure_from": "r²SCAN+rVV10 in our DFT code relaxed it, after a search with a learned potential. It's the lowest structure found in which the adsorbate stays whole, and its reactions, which may lead lower, weren't searched for. In that functional it lies at -1.36 eV from the clean slab and the free adsorbate.", "series": ["Core levels after adsorption of the methylaluminium chlorides on Si(100)-(2×1), with one NH₂ and one H on each dimer, and every NH₂ on the same side of the row, changing the number of Cl", "Core levels after adsorption of compounds of Al on Si(100)-(2×1), with one NH₂ and one H on each dimer, and every NH₂ on the same side of the row, changing the ligands", "Core levels after adsorption of the compounds MMe3 on Si(100)-(2×1), with one NH₂ and one H on each dimer, and every NH₂ on the same side of the row, changing the central atom M", "Core levels after adsorption of AlMe3 on Si(100), changing how the surface is ended"], "slab": "The slab was cut from the bulk crystal, with 7 atomic layers and an H-capped back. The lowest 2 layers and their H are held. The top's arrangement is the lowest in DFT of several that annealing with the learned potential PET-MAD-S proposed. Here its cell has 56 Si, 37 H, 4 N, Al and 3 C in all, on 1.18 nm², which makes 0.85 of the added species per nm².", "definition": "A binding energy is the energy that takes one electron out of that atom's core shell, with the other electrons relaxed and the nuclei held, as in the main line of an X-ray photoelectron spectrum (XPS). It counts from the clean face's vacuum level, with the substrate's own lines held where they are on the clean face, as spectra are aligned in practice. A measured spectrum counts from the sample's Fermi level, and so lies several eV lower, so it's the distances between the lines here, the substrate's included, that compare with one. A shift is this line less the other, so that a positive one is a higher binding energy. Its initial-state part is the change in the depth of the shell's Kohn–Sham level without a hole, and its final-state part is the rest, which is negative where the hole is better screened. Satellites, multiplets and vibrations are left out.", "method": "Plane-wave PAW DFT in VASP 6.6.1, in r²SCAN, HSE06 and PBEsol, all on that one structure, with a cutoff of 450 eV, real-space projectors, Gaussian smearing of 0.05 eV, a shifted 2×2 mesh, and the Coulomb kernel cut off across the vacuum. The PAW files are Si_GW, H, N_GW, Al_GW and C. Each energy is the difference of two self-consistent total energies, with and without the hole (ΔSCF). The hole is spherical and has no spin, and the rest of the core is frozen. The runs have no spin. The electron leaves the slab. Our own classical correction turns the thin slab, with a hole in every cell, into a thick solid with one hole. It treats the hole as a charge in a layered dielectric (after Komsa and Pasquarello, Phys. Rev. Lett. 110, 095505, 2013), whose permittivity is the slab's own answer to a field in r²SCAN. With a hole the bands' fillings are held, with few or no empty bands, so VASP's warnings of too few bands and of their order are expected. The energy is minimised until a step gains under 3 meV, or for at most 16 steps (twice, if those still gain over 30), in PBEsol from the ground state's orbitals, and then in each other functional from the last one's. That aims at the state which grows out of the ground state, though where the hole pulls an empty level down, electrons can drift into it. HSE06 took one point of that mesh, plus r²SCAN's change from there to the whole mesh. Charges are Bader's, from critic2, and count the hole's own. They're only a rough guide to a shift, since a hole makes its atom's basin swell, and the border between two atoms of one element moves easily. So a species' gain of Bader electrons overstates what the hole draws from the slab, most of all where its atom is bonded to the surface. A bond here is a distance within about 0.4 Å of the sum of two covalent radii.", "scale": "The calculation gives only differences, so each functional is made to match one measured line of each element, which no shift depends on: Al 2p3/2 at 72.7 eV from the Fermi level in aluminium (as given by Preobrajenski et al., 2021), with HSE06 made to match r²SCAN on AlCl3 gas instead; C 1s at 290.84 eV in CH4 gas (as given by Wang and Chong, 2025); N 1s at 405.52 eV in NH3 gas (as given by Jana and Herbert, 2023); Si 2p3/2 at 107.1 eV in SiH4 gas (our estimate from the 107.3 eV that Ozaki et al., 2016 give for Si 2p, which we take for the doublet's centre). ", "known_errors": "Our lab check was on bare and ended faces of Si, Ge, diamond and SiC, small organic molecules on Si and Ge, and bare III–V faces. r²SCAN missed 31 measured shifts between two lines of one element in one sample by 0.12 eV on average, or 25% of their mean size (HSE06 by 0.12 eV and PBEsol by 0.14 eV), and by 0.6 at most, and had the right sign in 24 of the 25 of 0.2 eV or more. It missed 6 distances between lines of unlike elements by 0.17 eV on average, or 0.06% (HSE06 by 0.16 eV and PBEsol by 0.24 eV), and by 0.3 at most. In a change of those from one species or surface to another it missed by 0.23 eV, or 25% of the changes' mean size. That met our own marks. It had no case like this one, with such a species on this sort of substrate, so these values' errors may be larger. The scale of Al is set in a metallic crystal, and carries over to other materials less well. On such scales r²SCAN's binding energies of gases were off from measurements by -0.1 to +0.1 eV for Sn, -1.2 to -0.3 eV for Ti, -1.1 to -0.3 eV for Cr, +0.3 to +0.4 eV for Fe and +0.2 to +0.9 eV for Co (at most 0.3%), and no other element was tested. A distance between such a line and another element's has that error too, and shifts between like compounds should be surer. On the molecules by which we chose the PAW files, r²SCAN's shifts differed on average from those of all-electron PySCF, whose whole core relaxes, by 0.15 eV for Al (6%; 6 molecules; 0.09 eV in the final-state part alone), 0.05 eV for C (1%; 10 molecules; 0.03 eV in the final-state part alone), 0.04 eV for N (1%; 8 molecules; 0.02 eV in the final-state part alone) and 0.18 eV for Si (7%; 6 molecules; 0.11 eV in the final-state part alone). In tests on a few insulators and semiconductors, a line moved by 0.03 eV on average and 0.16 at most with the holes twice as far apart, at the same coverage (21 holes, in PBEsol); by 0.03 eV on average and 0.10 at most with a thicker slab (9 holes, in PBEsol); by 0.01 eV on average and 0.08 at most with a finer k-mesh (15 holes, in PBEsol); by 0.03 eV on average and 0.13 at most with a cutoff of 600 eV and exact projectors (9 holes, in r²SCAN). No shift of a surface species from a free molecule was checked against measurements, and such a one also has the error of the face's vacuum level. The lines are for this coverage, and include the field of the species in the other cells. In three PBEsol tests outside metals, a quarter of the coverage moved a line by 0.14 to 0.37 eV, or 14 to 27% of the species' change to the vacuum level. A line also depends on its structure: bonds 0.02 Å shorter moved one molecule's Hf 4f by 0.22 eV.", "substrate": {"about": "Its own lines are of a hole on one atom near the clean slab's middle, which is only 6 Å under its outermost atoms, moved by their initial-state shifts to the mean of that element's atoms there.", "binding_energy_eV": {"Si 2p3/2": {"r²SCAN": 103.25, "HSE06": 103.36, "PBEsol": 103.39}}, "standard_deviation_of_those_atoms'_levels_in_r²SCAN_eV": {"Si": 0.16}, "electronic_permittivity_in_the_slab's_middle_in_r²SCAN": 11.3, "change_of_the_vacuum_level_from_the_clean_face's_in_r²SCAN_eV": 0.76}, "lines": [{"line": "Al 2p3/2", "atom": "Al1", "which_is": "Al in AlMe3, bonded to 3 C, and to N of the surface", "atoms_like_it_with_itself": 1, "bond_lengths_ang": {"C": [1.98, 1.99, 1.99], "surface N": [2.04]}, "height_over_the_clean_face's_outermost_heavy_atom_ang": 1.6, "binding_energy_eV": {"r²SCAN": 76.23, "HSE06": 76.16, "PBEsol": 76.14}, "shifts": [{"from": "free AlMe3's Al bonded to 3 C", "eV": {"r²SCAN": -3.11, "HSE06": -3.14, "PBEsol": -3.18}, "initial-state_part_in_r²SCAN_eV": -1.5, "final-state_part_in_r²SCAN_eV": -1.61}], "in_r²SCAN": {"bader_charge_without_and_with_the_hole_e": [2.31, 2.39], "species'_gain_of_bader_electrons_with_the_hole": 0.18, "correction_for_the_hole's_images_already_included_eV": 3.16}}, {"line": "C 1s", "atom": "C2", "which_is": "C in AlMe3, bonded to 3 H and Al", "atoms_like_it_with_itself": 3, "bond_lengths_ang": {"H": [1.1, 1.1, 1.1], "Al": [1.99]}, "height_over_the_clean_face's_outermost_heavy_atom_ang": 1.3, "binding_energy_eV": {"r²SCAN": 287.06, "HSE06": 287.1, "PBEsol": 287.12}, "shifts": [{"from": "free AlMe3's C bonded to 3 H and Al", "eV": {"r²SCAN": -2.39, "HSE06": -2.38, "PBEsol": -2.42}, "initial-state_part_in_r²SCAN_eV": -0.94, "final-state_part_in_r²SCAN_eV": -1.45}], "in_r²SCAN": {"bader_charge_without_and_with_the_hole_e": [-0.68, -1.33], "species'_gain_of_bader_electrons_with_the_hole": 0.08, "range_of_the_like_atoms'_initial-state_shifts_from_this_one_eV": [-0.26, 0.08], "correction_for_the_hole's_images_already_included_eV": 3.09}}, {"line": "N 1s", "atom": "N3", "which_is": "surface N bonded to 2 H and Si, and to Al of the species", "atoms_like_it_with_itself": 1, "bond_lengths_ang": {"H": [1.02, 1.03], "Si": [1.82], "species Al": [2.04]}, "hydrogen_bonds": ["donated to N, 2.23 Å from the H"], "height_over_the_clean_face's_outermost_heavy_atom_ang": -0.1, "binding_energy_eV": {"r²SCAN": 403.18, "HSE06": 403.23, "PBEsol": 403.11}, "in_r²SCAN": {"bader_charge_without_and_with_the_hole_e": [-1.71, -1.5], "correction_for_the_hole's_images_already_included_eV": 2.77}}], "agreement_of_the_functionals": {"shifts_whose_sign_they_agree_on": 2, "shifts_whose_sign_they_disagree_on": 0, "their_mean_span": "0.05 eV, or 2% of the shifts' mean size"}, "clean_face's_top_atoms'_binding_energies_in_r²SCAN_eV": ["N bonded to 2 H and Si, 0.0 Å deep: 402.50"], "structure": {"about": "In Å, with z along the outward normal. The atoms with lines are numbered, and the rest of the species and the slab's nearest atoms follow.", "cell_ang": [[10.872, 0.0, 0.0], [0.0, 10.872, 0.0], [0.0, 0.0, 25.0]], "atoms": ["Al1 0.00 0.00 0.00", "C2 -0.42 1.93 -0.29", "N3 -0.87 -0.75 -1.68", "C -1.07 -0.91 1.39", "H -2.14 -0.70 1.29", "H -0.79 -0.59 2.40", "H -0.95 -2.00 1.37", "C 1.90 -0.58 -0.09", "H 2.36 -0.55 -1.09", "H 1.99 -1.62 0.25", "H 2.56 0.00 0.57", "H -0.32 2.24 -1.33", "H -1.47 2.13 -0.01", "H 0.19 2.61 0.31", "H -1.60 -0.05 -1.85", "H -1.40 -1.59 -1.41", "Si -0.10 -1.10 -3.29", "H 2.31 1.65 -0.87", "H 1.93 3.12 -1.50", "H 4.82 -0.42 -1.85", "H 1.97 -3.19 -1.83", "H -3.42 2.26 -1.86", "H -0.68 5.03 -1.85", "N 2.56 2.33 -1.58", "Si 4.40 -0.05 -3.24", "Si 2.74 1.70 -3.20", "Si 1.63 -2.79 -3.22", "N -2.92 -3.22 -1.59", "Si -1.84 -2.03 -4.56", "H -3.72 -2.64 -1.37", "H -2.80 -3.90 -0.85", "Si 0.89 0.75 -4.38"]}, "run_times": ["the ground state of a slab in VASP, in PBEsol and then r²SCAN, with its answer to a field (101 atoms): 527 s on 16 vCPUs (AMD EPYC).", "the ground state of a slab in VASP, in PBEsol and then r²SCAN and then HSE06 (101 atoms): 716 s on 16 vCPUs (AMD EPYC).", "a core hole of a slab in VASP, in PBEsol and then r²SCAN, 3 runs (101 atoms): 223 to 365 s each on 16 vCPUs (AMD EPYC).", "a core hole of a slab in VASP, in PBEsol and then r²SCAN and then HSE06, 3 runs (101 atoms): 358 to 468 s each on 16 vCPUs (AMD EPYC)."]}